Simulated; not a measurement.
{"formula": "AgCu2RuF8", "space_group": "P-1", "property": "magnetic ground state among collinear orders", "method": {"name": "r²SCAN+U (U = 3 eV on Cu)", "program": "dft", "known_error": "It can choose the wrong order, or give one to a crystal that really has none, and on three antiferromagnets of divalent Cu in our tests, r²SCAN with a U made the strongest coupling 1.3 to 1.9 times the measured one. Its competing phases and elements may have used one too. Put on one zero, their energies agreed within 0.13 meV per atom in nine of ten, but about one magnetic run in fifty ended in another state."}, "notes": ["The moments are spins alone, and a site's is that within a sphere whose radius is about 0.4 of its atom's shortest bond. That holds only a third to three quarters of a 4d or 5d ion's spin.", "A label such as F1 counts that element's sites, in the structure's order.", "Where Cu is beyond divalent, the gap and the moments can be false: r²SCAN with a U gave both to LaCuO₃, whose films are paramagnetic metals (Wang et al., arXiv:2504.07369, 2025)."], "caution": "Some of these results are doubtful; see the notes after them.", "structure": {"cell": {"a": 4.799, "b": 4.817, "c": 6.925, "alpha": 82.34, "beta": 81.55, "gamma": 85.4}, "sites": [["Ag", "1a", 0, 0, 0], ["Cu", "2i", 0.4723, 0.4798, 0.2353], ["Ru", "1b", 0, 0, 0.5], ["F", "2i", 0.2139, 0.8012, 0.7058], ["F", "2i", 0.2604, 0.8409, 0.2798], ["F", "2i", 0.2501, 0.3134, 0.4687], ["F", "2i", 0.3018, 0.3536, 0.989]], "relaxed_in": "r²SCAN+U (U = 3 eV on Cu)", "starting_structure": "a calculated one from the Alexandria database"}, "values": {"magnetic_order": "antiferromagnetic", "kind_of_order_is_decided_in_this_method": false, "net_moment_μB_per_formula_unit": 0.0, "site_moments_μB": {"Cu": [0.72, -0.72], "Ru": [0.74, -0.74], "F1": [0.05, -0.05], "F2": [0.03, -0.03], "F3": [0.08, -0.08], "F4": [0.05, -0.05]}, "list_of_orders": [{"order": "the ground state's order (spins opposed in all of the Cu–Cu pairs at 3.21 Å, none of the Cu–Ru pairs at 3.72 Å, none of the Cu–Cu pairs at 3.75 Å and none of the Cu–Ru pairs at 3.80 Å)", "energy_meV_per_magnetic_atom": -0.3}, {"order": "parallel spins", "energy_meV_per_magnetic_atom": 0}, {"order": "spins opposed in none of the Cu–Cu pairs at 3.21 Å, none of the Cu–Ru pairs at 3.72 Å, all of the Cu–Cu pairs at 3.75 Å and all of the Cu–Ru pairs at 3.80 Å", "energy_meV_per_magnetic_atom": 0.5}, {"order": "Cu opposed to Ru (spins opposed in none of the Cu–Cu pairs at 3.21 Å, all of the Cu–Ru pairs at 3.72 Å, none of the Cu–Cu pairs at 3.75 Å and all of the Cu–Ru pairs at 3.80 Å) (0.6 μB on Ru)", "energy_meV_per_magnetic_atom": 20}]}, "ground_state": {"method": "r²SCAN+U", "program": "dft", "energy_above_hull_meV_per_atom": 57}, "notes_on_the_results": {"notes": ["By their coarse meshes of k-points, the list's energies can be several meV off.", "The magnetic order is undecided, since the lowest states are too close to rank with confidence. One of them has a net moment of 3.0 μB per formula unit, and the values are for another. Spins are opposed in all of the Cu–Cu pairs at 3.21 Å and in none of the Cu–Ru pairs at 3.51 Å. The spins form (001) layers 1.8 to 3.2 Å apart, three up and three down. The pairs that F bridges at over 140° are Cu–F–Ru at 3.80 Å (146°), all parallel.", "This is the lowest state found from 19 collinear starts. The list's distances and energies, per Cu or Ru atom, are from rougher runs with fewer k-points, on the structure relaxed from parallel spins. With the full k-points, and relaxed only where that promised a gain, this state lies 0.3 meV per Cu or Ru atom below parallel spins. Relaxing this order promised next to no gain, so its structure is the one to which the parallel start relaxed. The gap depends on the order: in r²SCAN+U and on the same k-points, another state, with a net moment of 3.0 μB per formula unit, has a gap that is 0.08 eV narrower. In the rougher runs, an opposed order at +0.5 meV per Cu or Ru atom has a gap in r²SCAN+U that is 0.17 eV wider than parallel spins'. The list leaves out further states, from +0.9 up.", "The electrons with a U may settle in several states, and this is the lowest that a search found in this cell.", "The crystal has moments on Ru, which has no U, and in our tests on such compounds the gap in r²SCAN+U was typically a third of HSE06's.", "The ground state leaves out spin–orbit coupling, which is strong on Ru, and can change or remove the moments, and with them the order and any gap."]}}